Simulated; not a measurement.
{"formula": "AgCuGa2Te2Se2", "space_group": "C2", "property": "infrared spectrum", "method": {"name": "r²SCAN+rVV10, from the harmonic vibrations at Γ and the Born charges, with the response to a field in r²SCAN", "program": "dft", "known_error": "In our tests of r²SCAN on 200 measured infrared and Raman lines of 41 crystals, half of the frequencies were within 1.6% and nine in ten within 7%, soft ones worst, but no intensity was compared with a measurement."}, "notes": ["By symmetry, the optical modes are 9A + 12B, seen in both Raman and infrared spectra.", "Only a few kinds of bond are examined in naming a mode's motion, so it may also stretch others.", "The lines are at their harmonic, transverse frequencies. Stability away from Γ wasn't calculated. Intensities are areas, averaged over directions and for a mole of the formula as it's written. A relative one has the largest as 100. Brackets give the direction of the field that is absorbed. Only the main shares of the kinetic energy are given.", "The values leave out spin–orbit coupling.", "The remaining notes are on the crystal's structure and ground state.", "r²SCAN+rVV10 puts Cu's and Ag's filled d levels too high, so such a compound's gap is typically 0.6 to 1.1 eV too narrow, and can close.", "With spin–orbit coupling a gap in r²SCAN+rVV10 is usually too narrow, so it needn't be nearer the real one than the gap without."], "caution": "Some of these results are doubtful; see the notes after them.", "values": {"infrared_active_lines": 21, "strongest_line_cm-1": 219, "its_intensity_km_per_mol": 226, "total_intensity_km_per_mol": 1159, "highest_polar_longitudinal_frequency_cm-1": 243, "lines": [{"frequency_cm-1": 36, "symmetry": "B (⊥ b)", "relative_intensity": 0, "raman_active": true, "kinetic_energy": "Ag 36%, Te 23%, Cu 17%"}, {"frequency_cm-1": 42, "symmetry": "B (⊥ b)", "relative_intensity": 0, "raman_active": true, "kinetic_energy": "Ag 38%, Se 21%, Te 18%"}, {"frequency_cm-1": 61, "symmetry": "A (∥ b)", "relative_intensity": 0, "raman_active": true, "kinetic_energy": "Ag 49%, Te 23%, Ga 20%"}, {"frequency_cm-1": 75, "symmetry": "A (∥ b)", "relative_intensity": 0, "raman_active": true, "kinetic_energy": "Cu 39%, Te 29%, Ga 19%"}, {"frequency_cm-1": 76, "symmetry": "B (⊥ b)", "relative_intensity": 0, "raman_active": true, "kinetic_energy": "Te 46%, Ga 30%"}, {"frequency_cm-1": 82, "symmetry": "B (⊥ b)", "relative_intensity": 0, "raman_active": true, "kinetic_energy": "Ga 46%, Se 33%"}, {"frequency_cm-1": 128, "symmetry": "B (⊥ b)", "relative_intensity": 6, "raman_active": true, "kinetic_energy": "Ag 43%, Te 30%, Cu 18%"}, {"frequency_cm-1": 137, "symmetry": "B (⊥ b)", "relative_intensity": 5, "raman_active": true, "kinetic_energy": "Cu 30%, Ag 26%, Se 23%"}, {"frequency_cm-1": 142, "symmetry": "A (∥ b)", "relative_intensity": 5, "raman_active": true, "kinetic_energy": "Te 67%, Ag 21%"}, {"frequency_cm-1": 152, "symmetry": "A (∥ b)", "relative_intensity": 0, "raman_active": true, "kinetic_energy": "Te 56%, Se 32%"}, {"frequency_cm-1": 162, "symmetry": "A (∥ b)", "relative_intensity": 1, "raman_active": true, "kinetic_energy": "Se 64%"}, {"frequency_cm-1": 163, "symmetry": "B (⊥ b)", "relative_intensity": 11, "raman_active": true, "kinetic_energy": "Cu 47%, Te 38%"}, {"frequency_cm-1": 166, "symmetry": "A (∥ b)", "relative_intensity": 38, "raman_active": true, "kinetic_energy": "Se 44%, Te 22%, Cu 20%"}, {"frequency_cm-1": 171, "symmetry": "A (∥ b)", "relative_intensity": 0, "raman_active": true, "kinetic_energy": "Se 52%, Te 34%"}, {"frequency_cm-1": 172, "symmetry": "B (⊥ b)", "relative_intensity": 25, "raman_active": true, "kinetic_energy": "Se 56%, Cu 28%", "motion": "stretches Cu–Se"}, {"frequency_cm-1": 211, "symmetry": "B (⊥ b)", "relative_intensity": 66, "raman_active": true, "kinetic_energy": "Ga 63%, Te 37%"}, {"frequency_cm-1": 212, "symmetry": "A (∥ b)", "relative_intensity": 62, "raman_active": true, "kinetic_energy": "Ga 53%, Se 36%", "motion": "stretches Ga–Se"}, {"frequency_cm-1": 215, "symmetry": "B (⊥ b)", "relative_intensity": 36, "raman_active": true, "kinetic_energy": "Ga 55%, Se 34%", "motion": "stretches Ga–Se"}, {"frequency_cm-1": 219, "symmetry": "B (⊥ b)", "relative_intensity": 100, "raman_active": true, "kinetic_energy": "Ga 70%, Te 15%"}, {"frequency_cm-1": 228, "symmetry": "B (⊥ b)", "relative_intensity": 84, "raman_active": true, "kinetic_energy": "Ga 54%, Se 46%", "motion": "stretches Ga–Se"}, {"frequency_cm-1": 231, "symmetry": "A (∥ b)", "relative_intensity": 70, "raman_active": true, "kinetic_energy": "Ga 55%, Se 34%", "motion": "stretches Ga–Se"}]}, "structure": {"cell": {"a": 8.38, "b": 11.56, "c": 5.911, "beta": 134.21}, "sites": [["Ag", "2a", 0, 0, 0], ["Cu", "2b", 0, 0.7792, 0.5], ["Ga", "2a", 0, 0.5096, 0], ["Ga", "2b", 0, 0.2717, 0.5], ["Te", "4c", 0.2378, 0.6477, 0.9853], ["Se", "4c", 0.2315, 0.3855, 0.466]], "relaxed_in": "r²SCAN+rVV10", "starting_structure": "a calculated one from the Materials Project"}, "ground_state": {"method": "r²SCAN+rVV10", "program": "dft", "energy_above_hull_meV_per_atom": 34, "magnetic_order": "none"}, "notes_on_the_results": {"notes": ["The second strongest line, at 228 cm⁻¹, is 84% as strong as the strongest, so a small error could make them change places.", "The Born charges, as means over directions and each element's atoms, are 1.07 for Ag, 0.93 for Cu, 2.66 for Ga, −1.55 for Te and −2.10 for Se. A line's dipole needn't follow from the mean Born charges, since their principal values run from −2.36 to −1.10 for Te and from −2.99 to −1.43 for Se."]}, "run_times": {"this_property": ["r²SCAN+rVV10 finite-difference Γ-point phonons with their ground state (8 atoms, 200 k-points): 4.3 min on 16 vCPUs (AMD EPYC).", "r²SCAN DFPT permittivity and Born charges with their ground state (8 atoms, 200 k-points, further k-points of its own for the field's response): 1.9 min on 16 vCPUs (AMD EPYC).", "Together these used 98 vCPU-minutes."]}}